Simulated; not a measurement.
{"formula": "Nb3Se5Cl7", "space_group": "P2_1/m", "property": "relaxed structure and ground state", "method": {"name": "HSEsol", "program": "dft", "in_general": "The crystal is relaxed with density functional theory in a plane-wave PAW code, using HSEsol, a hybrid of PBEsol with a quarter of exact exchange at short range, with spin. DFT starts from a learned potential's guess (PET-MAD or PET-OMat) where that lies near the starting structure, and from the starting structure too where the guess goes far. A few collinear magnetic orders are tried wherever a moment survives, and the relaxation keeps the starting symmetry unless such an order lowers it. All this is at 0 K, for perfectly ordered crystals, without zero-point energy, spin–orbit coupling, a Hubbard U or long-range dispersion forces. Here r²SCAN relaxes each crystal first and searches its magnetic orders. HSEsol then relaxes it again on a coarser k-mesh, and its energy is corrected to the usual mesh by the change that r²SCAN shows between the two. In HSE06, where we tested it, that leaves an error of about 2 meV per atom in an insulator, and up to 20 in a metal. Where both functionals give a crystal no moments and a gap of over 0.15 eV, and r²SCAN shows that the coarser mesh displaces its structure, that is corrected in the same way.", "caveats": ["HSEsol keeps HSE06's screening length, which HSE06's authors chose partly by its agreement with 13 solids' measured band gaps, and this crystal may have been among them."]}, "values": {"volume_Å3_per_atom": 26.42, "density_g_per_cm3": 3.86, "formation_energy_eV_per_atom": -1.162, "band_gap_eV": 2.07, "least_direct_gap_eV": 2.09, "magnetic_order": "none"}, "structure": {"cell": {"a": 8.163, "b": 12.523, "c": 8.263, "beta": 110.21}, "sites": [["Nb", "2e", 0.1028, 0.25, 0.0155], ["Nb", "4f", 0.4744, 0.1092, 0.4401], ["Se", "2e", 0.0739, 0.25, 0.7348], ["Se", "4f", 0.2259, 0.5315, 0.3716], ["Se", "4f", 0.3338, 0.0264, 0.6498], ["Cl", "2e", 0.2244, 0.25, 0.37], ["Cl", "2e", 0.5582, 0.25, 0.6789], ["Cl", "2e", 0.6536, 0.25, 0.3567], ["Cl", "4f", 0.0866, 0.6179, 0.9674], ["Cl", "4f", 0.3434, 0.1165, 0.1046]], "relaxed_in": "HSEsol", "starting_structure": "a measured one from the Crystallography Open Database", "before_relaxation": {"space_group": "P2_1/m", "cell": {"a": 7.599, "b": 12.675, "c": 8.051, "beta": 106.27}, "sites": [["Nb", "2e", 0.0939, 0.25, 0.0223], ["Nb", "4f", 0.4767, 0.11, 0.4392], ["Se", "2e", 0.0697, 0.25, 0.7369], ["Se", "4f", 0.213, 0.5303, 0.3756], ["Se", "4f", 0.315, 0.0265, 0.657], ["Cl", "2e", 0.2108, 0.25, 0.375], ["Cl", "2e", 0.5545, 0.25, 0.6819], ["Cl", "2e", 0.6762, 0.25, 0.3532], ["Cl", "4f", 0.1094, 0.6164, 0.9596], ["Cl", "4f", 0.354, 0.1182, 0.0983]]}}, "measured": ["Measured at an unlisted temperature: a = 7.599 Å, b = 12.675 Å, c = 8.051 Å and β = 106.27° (Rijnsdorp and Jellinek, Journal of Solid State Chemistry 28, 149, 1979; COD 1525157). The relaxed volume is 6.5% larger. In the measured cell, the relaxed fractional coordinates put every atom within 0.21 Å of its measured place."], "notes_on_the_results": {"notes": ["Relaxed Nb₃Se₅Cl₇: space group P2_1/m, 30 atoms in the primitive cell, 26.42 Å³ per atom, 3.86 g/cm³", "Neighbours: Nb1 has 1 Se at 2.25 Å and 5 Cl (2 at 2.30, 2 at 2.49 and 1 at 2.75 Å) [NbSeCl₅ octahedron, uneven bonds, angles 74 to 103°]. Nb2 has 4 Cl (1 at 2.53, 1 at 2.56 and 2 at 2.61 Å), 4 Se (2 at 2.59 and 2 at 2.60 Å) and 1 Nb at 2.89 Å. Se1 has 1 Nb at 2.25 Å. Se2 and Se3 have 1 Se at 2.28 Å and 2 Nb at 2.59 to 2.60 Å. Cl1 has 3 Nb (2 at 2.61 and 1 at 2.75 Å). Cl2, Cl3 and Cl5 have 2 Nb at 2.49 to 2.61 Å (87 to 109° apart). Cl4 has 1 Nb at 2.30 Å.", "The strongest bonds, judged by their lengths, form chains, and the shortest contact between those is Se–Cl at 3.32 Å.", "Formation energy: −1.162 eV per atom, from bcc Nb (space group Im-3m), trigonal Se (space group P3_121) and Cl₂ molecules.", "Magnetism: no moments.", "r²SCAN had relaxed the crystal to 27.01 Å³ per atom.", "Band gap (HSEsol): 2.07 eV, indirect, from the zone-boundary point k = (0.5, 0, 0) to the zone-boundary point k = (0, 0, 0.5). The least direct gap is 2.09 eV, at the zone-boundary point k = (0.5, 0, 0). On this structure r²SCAN's gap is 1.37 eV, and its least direct gap is 1.38 eV. Here k is in the reciprocal axes of the conventional cell."]}, "run_times": {"this_calculation": ["r²SCAN single point, 2 runs (30 atoms): 11 s (12 k-points, spin-polarised) and 14 s (64 k-points) on 16 vCPUs (AMD EPYC).", "r²SCAN single point (30 atoms, 8 k-points): 16 s on 4 vCPUs (AMD EPYC).", "r²SCAN relaxation, 2 runs (30 atoms): 45 s (48 k-points, 2 steps) and 1.8 min (12 k-points, 10 steps) on 16 vCPUs (Intel Xeon).", "HSEsol relaxation (30 atoms, 8 k-points, 10 steps): 14 min on 32 vCPUs (AMD EPYC).", "r²SCAN single point with band energies, 3 runs (30 atoms, 12 k-points): from 14 s (bands at 36 k-points) to 75 s (bands at 62 k-points) on 16 vCPUs, summing to 1.9 min.", "HSEsol single point with band energies (30 atoms, 12 k-points, bands at 2 k-points): 4.1 min on 32 vCPUs (Intel Xeon).", "Together these used 11 vCPU-hours."]}}